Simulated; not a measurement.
{"formula": "Cu3Sn", "space_group": "Fm-3m", "property": "Bader charges", "method": {"name": "r²SCAN, with Bader's analysis of the density", "program": "our DFT code", "known_error": "In our tests on over 100 crystals, our DFT code's and VASP's mean charges of an element differed by 0.01 e in the median, and by about 0.3 e at most, in perchlorates, where our DFT code's match a calculation with all the electrons."}, "notes": ["Sites are numbered by element in the order of the structure's list, and are given only where an element's atoms differ by 0.05 e or more.", "A Bader charge is not an oxidation state: in a salt it's usually smaller, and in an alloy it also counts how the atoms share the space.", "Our own script averages the atoms' charges, and gives any maximum of the density on a bond between two like atoms of a non-metal or metalloid to those atoms.", "Electrons between the atoms, as in an electride, count as an atom's unless the density has a maximum there.", "The values leave out spin–orbit coupling.", "The remaining notes are on the crystal's structure and ground state.", "r²SCAN puts grey tin, the reference for Sn, about 0.1 eV per atom too far below white tin, the metal (against the real difference in Mehl et al., arXiv:2010.07168). So a metal's formation energy can be about 0.1 eV too high for each Sn atom, as our fit to measured intermetallics also finds, with a wide scatter. That changes its energy above the hull only where elemental Sn is a competing phase."], "caution": "The crystal's structure or ground state is in some doubt; see the notes after the results.", "structure": {"cell": {"a": 6.082}, "sites": [["Cu", "4a", 0, 0, 0], ["Cu", "8c", 0.25, 0.25, 0.25], ["Sn", "4b", 0.5, 0.5, 0.5]], "relaxed_in": "r²SCAN", "starting_structure": "a calculated one from the Materials Project"}, "values": {"mean_charges_e": {"Cu": -0.06, "Sn": 0.19}, "charges_of_unlike_sites_e": {"Cu1": 0.02, "Cu2": -0.11}, "mean_basin_volumes_Å3": {"Cu": 12.8, "Sn": 18.0}}, "ground_state": {"method": "r²SCAN", "program": "our DFT code", "energy_above_hull_meV_per_atom": 89, "magnetic_order": "none"}, "notes_on_the_results": {"notes": ["The remaining notes are on the crystal's structure and ground state.", "Another structure of this formula, one from the Materials Project in space group P6_3/mmc, lies 62 meV per atom below the crystal."]}, "run_times": {"this_property": ["Our DFT code, r²SCAN single point with Bader charges (4 atoms, 16×16×16 k-mesh): 8 s on 4 vCPUs (AMD EPYC)."]}}